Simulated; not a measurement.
{"formula": "Na4CrIr3S8", "space_group": "R-3m", "property": "magnetic ordering temperature, exchange couplings and magnons", "method": {"name": "r²SCAN fit to collinear orders' energies, with a classical Monte Carlo", "program": "The DFT code and UppASD 6.0.2", "known_error": "On insulators in our tests, it came within a quarter of the measured ordering temperature for 8 of 17, and was mostly too high."}, "notes": ["These values belong to the calculated collinear order, which may well not be the real one, and another order would have others.", "The couplings are from the energies of collinear orders, with the relaxed crystal held. 6 runs were made, in cells of up to 32 atoms. The k-meshes have 18 to 25 points.", "The model leaves out anisotropy, which can hold a collinear order against a small gain.", "The Curie–Weiss temperature is much rougher than an ordering temperature, and can have the wrong sign where couplings compete.", "A coupling's neighbours are the number of such pairs that an atom of its first site has, on average.", "With the same couplings, quantum spins S would have mean-field and Curie–Weiss temperatures (S + 1)/S times as large as these classical ones.", "For Cr, Mn, Fe and Ni, r²SCAN's couplings are about 1.2 to 2.2 times too strong (judging by Alaei et al., arXiv:2504.15764). Classical spins order too low, which partly hides that in the temperature.", "The values leave out spin–orbit coupling.", "The remaining notes are on the crystal's structure and ground state.", "A non-collinear magnetic order, of which none was calculated, may be lower.", "r²SCAN can choose the wrong magnetic order, or give one to a crystal that really has none."], "caution": "Some of these results are doubtful; see the notes after them.", "structure": {"cell": {"a": 7.235, "c": 18.867}, "sites": [["Na", "3a", 0, 0, 0], ["Na", "9e", 0.5, 0, 0], ["Cr", "3b", 0, 0, 0.5], ["Ir", "9d", 0.5, 0, 0.5], ["S", "6c", 0, 0, 0.2287], ["S", "18h", 0.1647, 0.8353, 0.1018]], "relaxed_in": "r²SCAN", "starting_structure": "a calculated one from the Alexandria database"}, "values": {"neel_temperature_K": null, "mean_field_temperature_K": null, "curie_weiss_temperature_K": -62, "model_keeps_the_order": false, "magnon_bandwidth_meV": null, "mean_spins_with_what_they_induce_μB": {"Cr": 3.0}, "chief_couplings": [{"pair": "Cr–Cr", "distance_Å": 7.23, "neighbours": 6, "spins": "67% opposed", "J_meV": -2.49}, {"pair": "Cr–Cr", "distance_Å": 7.55, "neighbours": 6, "spins": "67% opposed", "J_meV": -0.19}]}, "ground_state": {"method": "r²SCAN", "program": "dft", "energy_above_hull_meV_per_atom": 28, "magnetic_order": "antiferromagnetic"}, "notes_on_the_results": {"notes": ["They are fitted to E = −Σ J e·e over pairs of unit vectors, so a positive J favours parallel spins. There are 2 couplings, out to 7.5 Å, which take in those of longer bonds. The fit misses the energies by 0.13 meV per spin, where those energies span 11 meV per spin. So large a misfit could hide weak couplings that matter, so the results are rough.", "All of one atom's couplings add up to: Cr +5.37 meV. In such a sum each counts as positive where it favours this order. In the model, parallel spins lie 11 meV per spin above this order, with the structure held.", "Cooled in UppASD, the model ends in a spiral or canted state, 1.1 meV per spin below this order. That gain is 28.3% of the cooled state's energy. In that state the Cr–Cr pairs at 7.23 Å that are parallel in this order have a mean cosine of −0.38, and the Cr–Cr pairs at 7.23 Å that are opposed in this order have a mean cosine of −0.56.", "In a classical Monte Carlo (UppASD) the cooled state orders at 9.1 K, against 29 K in mean field. Since that state isn't the collinear order that was calculated, neither of its temperatures is given as a value. In one direction its order has next to no stiffness, since its layers or chains are hardly coupled or since couplings cancel, and a lone layer or chain of such spins never quite orders. So the Monte Carlo's figure is only an estimate: the temperature at which the order spreads across the finite sample that was simulated, or across one of its layers. Whether and where the real crystal orders would depend on its anisotropy and on quantum fluctuations, which are left out.", "The remaining notes are on the crystal's structure and ground state.", "Without a U, the gap in r²SCAN of a compound with moments on an open d shell can be several times too narrow."]}, "run_times": {"this_property": ["r²SCAN single point, 4 runs (32 atoms, spin-polarised): from 8 s (24 k-points) to 20 s (18 k-points) on 16 vCPUs, summing to 61 s.", "r²SCAN single point, 2 runs (32 atoms, 25 k-points, spin-polarised): 25 to 41 s each on 4 vCPUs (Intel Xeon).", "UppASD, classical Heisenberg Monte Carlo temperature scan with the model's ground state (2 spins and 12 couplings per cell, supercells of some thousands of spins): 25 s on 16 vCPUs (AMD EPYC).", "Together these used 27 vCPU-minutes."]}}